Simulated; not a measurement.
{"formula": "Rb2SrCl6", "space_group": "C2/m", "property": "relaxed structure and formation energy", "method": {"name": "r²SCAN+rVV10", "program": "dft"}, "notes": ["The hull is built from a list of measured and predicted phases of these elements, in the same method. Most of those were relaxed by a learned potential and then loosely by DFT, which in a few left the potential's cell as it was.", "A label such as Cl1 counts that element's sites, in the structure's order.", "The formation energy is relative to bcc Rb, fcc Sr (ferromagnetic in r²SCAN+rVV10, unlike the real metal; the moments lower that metal by about 8 meV per Sr atom) and Cl₂ molecules.", "Our list of phases has no other structure of this formula, so none was compared.", "The gap of a halide in r²SCAN+rVV10 is typically 25 to 35% too narrow, by our tests."], "structure": {"cell": {"a": 14.741, "b": 4.492, "c": 8.978, "beta": 109.41}, "sites": [["Rb", "4i", 0.2093, 0, 0.7018], ["Sr", "2a", 0, 0, 0], ["Cl", "4i", 0.1406, 0, 0.3088], ["Cl", "4i", 0.3811, 0, 0.0517], ["Cl", "4i", 0.4672, 0, 0.3787]], "relaxed_in": "r²SCAN+rVV10", "before_relaxation": {"source": "a calculated one from the Alexandria database", "space_group": "P-1", "cell": {"a": 4.663, "b": 8.268, "c": 9.485, "alpha": 107.98, "beta": 102.15, "gamma": 105.35}, "sites": [["Rb", "2i", 0.4778, 0.2715, 0.6803], ["Sr", "1a", 0, 0, 0], ["Cl", "2i", 0.0997, 0.5669, 0.6242], ["Cl", "2i", 0.1447, 0.9991, 0.3068], ["Cl", "2i", 0.3585, 0.7423, 0.9471]]}}, "values": {"formation_energy_eV_per_atom": -2.008, "energy_above_hull_meV_per_atom": 66, "cohesive_energy_eV_per_atom": 3.28, "band_gap_eV": 3.14, "gap_is_direct": false, "least_direct_gap_eV": 3.16, "density_g_per_cm3": 2.79, "volume_Å3_per_atom": 31.15, "magnetic_order": "none", "dimensions_of_bonding": 3, "is_polar": false, "nearest_neighbours_Å": {"Cl–Cl": 2.07, "Sr–Cl": 2.86, "Rb–Cl": 3.18}, "neighbours": {"Rb": "8 Cl at 3.18 to 3.70 Å [2 more Cl at 4.40 Å]", "Sr": "6 Cl (2 at 2.86 and 4 at 2.98 Å) [SrCl₆ octahedron, angles 82 to 98°]", "Cl1": "1 Sr at 2.86 Å and 3 Rb (2 at 3.18 and 1 at 3.33 Å)", "Cl2": "1 Cl at 2.78 Å, 2 Sr at 2.98 Å and 3 Rb (1 at 3.32 and 2 at 3.70 Å)", "Cl3": "2 Cl at 2.07 and 2.78 Å (179° apart) and 2 Rb at 3.33 Å"}, "lowest_mixture_of_other_formulas": [{"formula": "RbCl3", "space_group": "Pnma", "share_of_atoms": 0.444, "formation_energy_eV_per_atom": -1.3, "structure_is_by_analogy": true}, {"formula": "RbSr2Cl5", "space_group": "P2_1/c", "share_of_atoms": 0.444, "formation_energy_eV_per_atom": -2.795, "structure_is_from": "the Materials Project"}, {"formula": "RbCl", "space_group": "Pm-3m", "share_of_atoms": 0.111, "formation_energy_eV_per_atom": -2.282, "structure_is_from": "the Materials Project"}], "energy_above_that_mixture_meV_per_atom": 66}, "notes_on_the_results": {"notes": ["DFT reaches this structure both by itself and after a learned potential has taken the relaxation's first steps. No distortion of lower symmetry was looked for, except any that an order of spins or orbitals brings, so the crystal may be unstable against one.", "The crystal's relaxation began in space group P-1 with 9 atoms in the primitive cell, and ended within 0.03 Å of the higher symmetry of space group C2/m.", "Through its 6 Cl, Sr shares edges with 2 Sr. That count leaves out Rb.", "The RbCl in the mixture lies 5 meV per atom below its usual form, which is in space group Fm-3m (COD 9009736).", "No moments survive from a start with parallel spins.", "The band gap is indirect, from the zone-boundary point k = (0, 0, 0.5) to a point near k = (0.25, 0, −0.29). At their nearest, the two edges' k-points lie 0.22 Å⁻¹ apart. The least direct gap lies at the zone-boundary point k = (0, 0, 0.5). Here k is in the reciprocal axes of the conventional cell."], "on_the_method": {"known_error": "On compounds with a large volume per atom in our tests, it missed measured formation enthalpies by 0.06 eV per atom and volumes by 1.7% on average. Its competing phases and elements may have used any of our builds. Put on one zero, their energies agreed within 0.13 meV per atom in nine of ten, but about one magnetic run in fifty ended in another state."}}, "run_times": {"relaxation_and_ground_state": ["The learned potential PET-MAD, first guess at the structure, which DFT may not use (9 atoms): 11 s on 4 vCPUs (AMD EPYC).", "r²SCAN+rVV10 single point (9 atoms, 36 k-points, spin-polarised): 29 s on 4 vCPUs (Intel Xeon).", "r²SCAN+rVV10 single point (9 atoms, 36 k-points, spin-polarised): 13 s on 16 vCPUs (Intel Xeon).", "r²SCAN+rVV10 relaxation, 5 runs (9 atoms): from 3 s (24 k-points, 2 steps) to 14 s (160 k-points, 2 steps) on 16 vCPUs (Intel Xeon), summing to 53 s.", "r²SCAN+rVV10 single point with band energies, 2 runs (9 atoms, 36 k-points): 4 s (bands at 44 k-points) and 7 s (bands at 134 k-points) on 16 vCPUs (Intel Xeon).", "Together these used 23 vCPU-minutes."]}}